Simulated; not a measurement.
{"material": "amorphous In₂O₃", "defect": "Hf in place of In", "method": "These results are calculated by density functional theory, in the hybrid HSE06 unless a key names another functional. The film is modelled by 6 periodic cells, with no surface, which were chosen from 8 for a low energy and a wide gap. First the learned potential PET-MAD-S 1.6 quenched them from the melt at about 60 K/ps, with springs to keep hot anions from pairing. r²SCAN then aged each by keeping whichever of over 100 local disturbances lowered it, and r²SCAN+rVV10 relaxed it to zero stress. Plain r²SCAN then relaxed its atoms once more. Each site is a random In atom of a cell. The film only relaxes about the defect, and isn't melted or annealed with it, so an impurity that was there during growth may be bonded otherwise. Our plane-wave PAW DFT code relaxed each charge at fixed volume and spin, first in r²SCAN (500 eV) from distorted starts and from the neighbouring charges' structures, and then in HSE06 (450 eV) from the best of those, at the k-point (¼, ¼, ¼), with Γ too for the band edges. Spin–orbit coupling and zero-point motion are left out. Charged cells have Kumagai and Oba's correction, and vertical levels that of Gake et al., both in our own code, with the film's dielectric constants from perturbation theory in r²SCAN, at Γ in one to three of its cells.", "known_error": "In our tests, mostly on vacancies, H and main-group guests in oxides and nitrides, a site's thermodynamic level in HSE06 moved by 0.05 eV in VASP at the same structures (root mean square), by 0.2 in a cell four times as large, and by 0.2 with 60% more starts, which moved a mean of six sites by 0.1. Most hardly moved, and a few by 1 eV or more. Those starts moved HSE06's vertical levels by 0.4 eV, and formation energies in both HSE06 and r²SCAN by 0.2, apart from two sites in Si₃N₄. Where we compared them, HSE06's gaps of such cells lay from about 1.5 eV under measured ones (SiO₂ and AlN) to about 1 over (Nb₂O₅), so whether a level near an edge is in a real film's gap isn't settled.", "check_against_measurements": "In HSE06, eleven vertical levels in amorphous oxides were 0.9 eV from measured absorption, photoemission and detrapping energies (root mean square), which misses our bar of 0.6, though an absorption also has the attraction that these leave out. The error in a change was 1.2 eV, against 2.1 for predicting none. HSE06's thermodynamic levels in two silicate glasses failed against redox potentials in melts: under 80% of pairs were in order, and changes were worse than predicting none. A melt compensates each charge and these cells don't, and the errors follow the defect's charge, by about 1 eV for each unit.", "definitions": "A level is the Fermi level at which two relaxed charges are equal in energy, whatever barrier lies between them. A vertical level keeps the atoms of its first charge, and has no attraction between electron and hole. Each method's edges are its own highest filled and lowest empty levels of the same cell with nothing added. They can be tail states, and they and the film's own traps can lie on the miscoordinated atoms that a fast quench leaves. U is the level at which a charge gains an electron less that at which it loses one. It is given only at sites where every carrier is on or beside the defect, and the spin on the Hf changes in both steps with no bond between anions made or broken, so its mean needn't be the difference of the mean levels. A carrier counts as spread if under about half of it lies in a sphere of 15 atoms' volume. So small a cell can't hold a shallow, hydrogen-like state. A state with no unpaired electron is spin-restricted. Each method has its own state of each charge, which is the lowest that it found, except that one with a spread carrier has to be 0.7 eV lower to count, and one with a carrier trapped elsewhere 0.5 eV. Charges that weren't tried can be lower, as the film itself can trap further carriers. A bond is any contact within 0.45 Å of the covalent radii's sum that no third atom bridges at over 80°. Formation energies have the Fermi level at the method's own valence edge, and exchange atoms with hcp Hf and tetragonal In. They leave out what the glass itself gained, where undoing the defect shows a gain. If the Hf held all the change, its formal valence would be the charge plus 3.", "charges_tried": ["+1", "0", "−1"], "sites": 6, "levels": [{"charges": "+1/0", "above_valence_edge_in_hse06_ev": null, "below_conduction_edge_in_hse06_ev": null, "above_valence_edge_by_site_in_hse06_ev": [null, null, null, null, null, null], "notes_on_hse06": ["At all 6 sites there is no value, as a carrier is spread over the cell at charge 0."]}, {"charges": "0/−1", "above_valence_edge_in_hse06_ev": null, "below_conduction_edge_in_hse06_ev": null, "above_valence_edge_by_site_in_hse06_ev": [null, null, null, null, null, null], "notes_on_hse06": ["At all 6 sites there is no value, as a carrier is spread over the cell at charge 0 and −1."]}], "states_in_hse06": [{"charge": "+1", "sites_where_it_is_the_lowest_of_the_charges_tried_somewhere_in_the_gap": 6, "sites_by_unpaired_electrons": {"0": 6}, "bonds_of_the_added_Hf": {"O": {"mean_number": 5.3, "mean_length_angstrom": 2.07}}, "formation_energy_in_r2scan_ev": {"mean": -7.04, "standard_deviation": 0.12, "sites": 6}}, {"charge": "0", "sites_by_where_its_carriers_lie": {"some spread over the cell": 6}, "sites_where_it_is_the_lowest_of_the_charges_tried_somewhere_in_the_gap": 0}, {"charge": "−1", "sites_by_where_its_carriers_lie": {"some spread over the cell": 6}, "sites_where_it_is_the_lowest_of_the_charges_tried_somewhere_in_the_gap": 0}], "film": {"cells": 6, "atoms_in_a_cell": {"In": 42, "O": 63}, "atoms_of_all_its_cells_by_number_of_bonds_in_r2scan": {"In": {"4": 3, "5": 90, "6": 153, "7": 6}, "O": {"3": 90, "4": 288}}, "density_in_r2scan_rvv10_g_per_cm3": 7.04, "static_dielectric_constant_in_r2scan": 15.31, "electronic_dielectric_constant_in_r2scan": 4.63, "gap_in_hse06_ev": 2.12, "gap_in_r2scan_ev": 1.12, "cells_found_to_trap_one_hole_stably_with_nothing_added_in_hse06": "6 of 6", "level_of_that_hole_above_valence_edge_in_hse06_ev": {"mean": 0.68, "standard_deviation": 0.09, "sites": 6}, "cells_found_to_trap_one_electron_stably_with_nothing_added_in_hse06": "0 of 6"}, "run_times": ["a batch of r²SCAN relaxations in our DFT code, 50 runs (105 atoms): 16 to 510 s each on 16 vCPUs (AMD EPYC).", "a batch of r²SCAN single points in our DFT code, 6 runs (105 atoms): 11 to 14 s each on 16 vCPUs (AMD EPYC).", "a batch of HSE06 relaxations in our DFT code, 30 runs (105 atoms): 63 to 783 s each on 16 vCPUs (AMD EPYC).", "a batch of HSE06 single points in our DFT code, 6 runs (105 atoms): 35 to 50 s each on 16 vCPUs (AMD EPYC)."]}